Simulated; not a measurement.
{"title": "Selective deposition: H₂ [hydrogen] on what MoO₂Br₂ [dibromodioxomolybdenum] leaves on amorphous Ta₂O₅ with 4.7 OH per nm²", "notation": "A star marks what is bound to the surface. ·H marks a molecule or ligand that has taken up a hydrogen. ·H₂ marks one that has taken up two. Where an atom is called the face's, it may be the fragment's.", "series": [{"series": "Selective deposition: H₂ [hydrogen] on what MoO₂Br₂ [dibromodioxomolybdenum] leaves on each surface", "what_changes": "the surface"}, {"series": "Selective deposition: H₂ [hydrogen] on what each precursor leaves on amorphous Ta₂O₅ with 4.7 OH per nm²", "what_changes": "the precursor"}, {"series": "Selective deposition: each co-reactant on what MoO₂Br₂ [dibromodioxomolybdenum] leaves on amorphous Ta₂O₅ with 4.7 OH per nm²", "what_changes": "the co-reactant"}], "method": {"slab": "The slab was cut from a glass that the learned potential PET-MAD-S 1.6 quenched from the melt, and that r²SCAN+rVV10 relaxed to zero stress. Its lower part is held, and carries three split water molecules. That potential placed the water, and annealed the slab, and r²SCAN+rVV10 then chose among several forms. It carries the product of the fastest first reaction that was found, O–H* + MoO₂Br₂ → O–MoO₂Br* + HBr. For this record DFT relaxed all but the 49 held atoms of the slab's 105 (MoTa₂₄H₁₁O₆₈Br), in a periodic cell of 11.13 by 11.42 Å at 92° (1.27 nm²) that is 27.5 Å high.", "dft": "Plane-wave PAW DFT, with a cutoff of 540 eV (around which the plane waves fade out), the Γ point alone, Gaussian smearing of 0.01 eV and a dipole correction. Each gas is one molecule in a box, at the same cutoff. Structures were converged on r²SCAN+rVV10's own forces, to 0.03 eV/Å unless a doubt says otherwise, by our optimiser, in which a learned potential only chooses the next point. Each energy is then a single point with a search for lower electronic states, magnetic ones included. The values in HSE06-D3(BJ), optB88-vdW, rev-vdW-DF2 and ωB97M-V are such single points on r²SCAN+rVV10's structures, and not those methods' own minima or saddles.", "search_for_poses": "The bound state is the lowest unreacted one that the searches for reactions met, so only places near the reacting sites were tried.", "search_for_reactions": "The sorts of reaction were chosen by rule, from the molecule's groups and the face's sites. Each was searched with the potential PET-MAD (PET-MAD-S 1.6, learned from r²SCAN without spin), with D3(BJ) added, from many docked starts at a few sites of each kind, by climbing from half-made bonds and by driving them. A second search with a learned potential proposed further paths. DFT followed the likeliest paths of the likeliest sorts, going by their tops and by how firmly their products are held. A product is its own path's, and a lower one may lie at another site. A saddle has a negative curvature in DFT, and was followed down on both sides. No barrier was searched for between the gas, the bound state and a path's own start. A lower path, or another reaction altogether, may exist.", "warnings": "The optimiser's points go through the program's interface for dynamics, which can warn of a trajectory's energy whenever the search jumps to an unrelated structure. A real change of electronic state at a given structure shows against its single point, and is then listed as a doubt.", "states": "All of these are r²SCAN+rVV10's, unless a key names another method. An atom's number is its place in the cell, and a bonded neighbour is any atom within about 1.3 times the sum of the covalent radii, which at a saddle can be a mere contact. Energies count from the surface before the step, with any arriving gas far away. An imaginary wavenumber is from DFT's curvature along a direction that the optimiser's model gave, so its size is a lower limit. A slab's gap and edges are those of the whole thin slab at its k-points, surface states and underside included, so they aren't the material's own. Where a molecule has no bound empty level, its LUMO is a state of its box. The dipole is the whole cell's, and is positive where its positive end is on top. Lists of vibrations hold the other atoms still, and so can give a smaller imaginary one. Positions are those of the molecule and the atoms that hold it, with the vacuum along +z."}, "known_errors": ["This method's transition states missed our check against measurements: r²SCAN+rVV10 put 18 of 19, mostly of small molecules on silicon and metals, lower against the gas than experiments do, and was off by 0.38 eV on average (76% of their mean size, or 3.7 decades in a rate at 250 °C), and rev-vdW-DF2 by 0.30 eV (59%). A second check judged r²SCAN+rVV10's mean errors by pass marks that we fixed beforehand. Its measurements are mostly of small molecules, and its desorptions mostly of weakly bound ones, near 200 K. The 55 free-energy barriers to desorption from metals were 22% off, mostly too high, which passes, but is no better than guessing one value for all (rev-vdW-DF2 was 30% off, mostly too low, and misses). Without Au and Ag r²SCAN+rVV10's error is 32%, which would miss. The 31 on bare oxides and graphite were 18% off, which passes (rev-vdW-DF2 was 29% off, and misses). The 20 prefactors of desorption were 1.5 decades off, mostly too high, which only just passes, but is no better than guessing one value for all. The 16 free-energy barriers to a first reaction on metals were 26% off, mostly too low, which misses (rev-vdW-DF2 was 26% off, mostly too low, and misses). The 14 free-energy barriers to a layer's decomposition on metals were 51% off, mostly too high, which misses, and is no better than guessing one value for all (rev-vdW-DF2 was 50% off, and misses). The worst was four times too high, in a perfect layer that left its fragments no free site, and 3 more layers gave no value. The 10 chances that a precursor reacts at a collision were 4.2 decades off, too high in 8, which misses, and is no better than guessing one value for all (rev-vdW-DF2 was 4.0 decades off, too high in 8, and misses). About half of those references are our estimates from the dose that saturates a face, whereas the calculation is for its best site. The 12 chances that H₂ or CH₄ reacts at a collision with a metal were 1.6 decades off, too high in 12, which passes (rev-vdW-DF2 was 1.0 decades off, too high in 10, and passes). The 43 full layers' densities were 27% off, which misses. On metals the outcome was right for 42 of 43 molecules that react on heating, and 18 of 27 that leave whole, which misses. Another 5 of its slowest cases hadn't ended. No rate was checked for a precursor of Mo, Ru or Hf, on a native oxide, or for any precursor on a layer.", "In r²SCAN+rVV10, 39 bound states moved by 0.02 eV on average (1% of the binding), and by 0.2 eV at most. The tops of 34 fastest reactions moved by 0.11 eV (11% of the barrier): four were lower by 0.1 to 0.5 eV, and three were higher, the worst by 0.8 and 1.2 eV. Once a slower reaction's top fell by 0.5 eV, which made it the fastest. Both searches share their potentials and their rules for sites, so they can miss the same path.", "Outside the rates, energies are electronic ones, extrapolated to no smearing, with no zero-point, thermal or entropy terms and no spin–orbit coupling. They hold for this slab and coverage, and the slab's size wasn't varied for this case.", "The face is one ideal slab, without steps, defects or impurities other than any that its description names, and it carries one such molecule in each cell.", "These are calculated steps on ideal slabs, and no forecast of whether or where a film grows, even where the methods agree. A rule that we built on such steps called 22 of 50 published cases of selective deposition rightly (44%), where always saying “no selectivity” gets 25.", "The Ta₂O₅ slab isn't in its lowest form. The values here count from the slab as it was prepared, unless they say otherwise."], "doubts": ["This is one patch of 1.3 nm² of one glass, whose sites differ from each other and from other patches'.", "The fragment is taken as given. By r²SCAN+rVV10 at 250 °C and 10 Pa it forms at 10^4.1 s⁻¹ for each site. That first reaction has doubts of its own."], "binding": {"reference": "The binding counts from another form of the surface, 0.05 eV below the prepared one in r²SCAN+rVV10, which was met in this search, so that the surface's own rearrangement isn't taken for binding. “The surface alone” below is that form, whose levels and dipole can differ from the prepared one's.", "value": {"quantity": "adsorption energy, which is negative where it binds. With its sign turned it's the barrier to desorption, if none lies in the way of adsorption", "eV": {"r²SCAN+rVV10": -0.1, "HSE06-D3(BJ)": -0.13, "optB88-vdW": -0.14, "rev-vdW-DF2": -0.1, "ωB97M-V": -0.12}, "agreement": "The slab's 5 methods with dispersion agree on the sign, and span 0.04 eV, about a value near zero."}, "held_by": "no bond or hydrogen bond, going by distances", "shortest_distances_Å": {"its H to the face's Ta": 3.49}, "states": {"the surface alone": {"bonded_neighbours_Å": {"Ta62": "O52 1.84, O67 1.89, O71 1.91, O47 1.93, O79 2.08", "O70": "Ta83 1.89, Ta60 1.97"}, "bader_charges_e": {"Ta62": 2.99, "O70": -1.19}, "gap_eV": {"r²SCAN+rVV10": 3.49, "HSE06-D3(BJ)": 4.56}, "band_edges_from_the_vacuum_eV": {"r²SCAN+rVV10": {"highest_filled": -7.17, "lowest_empty": -3.67}, "HSE06-D3(BJ)": {"highest_filled": -7.93, "lowest_empty": -3.38}}, "dipole_e_Å": 0.03}, "the free molecule": {"bonded_neighbours_Å": {"H106": "H107 0.74", "H107": "H106 0.74"}, "bader_charges_e": {"H106": 0.0, "H107": 0.0}, "homo_lumo_gap_eV": {"r²SCAN+rVV10": 10.91, "HSE06-D3(BJ)": 11.49}}, "the bound molecule": {"bonded_neighbours_Å": {"Ta62": "O52 1.84, O67 1.88, O71 1.91, O47 1.92, O79 2.08", "O70": "Ta83 1.89, Ta60 1.97", "H106": "H107 0.74", "H107": "H106 0.74"}, "bader_charges_e": {"Ta62": 2.99, "O70": -1.19, "H106": -0.01, "H107": 0.01, "sum over the atoms from the gas": 0.0}, "gap_eV": {"r²SCAN+rVV10": 3.49, "HSE06-D3(BJ)": 4.55}, "dipole_e_Å": 0.03}}, "vibrations": {"method": "r²SCAN+rVV10, harmonic, with imaginary wavenumbers written as negative", "moving_atoms": "H2", "zero_point_energy_less_the_reactants_eV": 0.04, "wavenumbers_per_cm": [4382, 234, 187, 148, 134, 65]}, "positions_Å": "O47 -2.95 -2.02 12.48; O52 -0.96 -0.31 13.69; Ta60 3.43 0.43 14.24; Ta62 -2.43 -1.29 14.18; O67 -3.93 -0.15 14.24; O70 -7.75 -1.36 15.04; O71 -1.97 -2.96 14.98; O79 -2.57 -0.65 16.16; Ta83 -6.62 -2.87 15.20; H106 0.42 -0.86 16.15; H107 0.85 -1.46 16.11"}, "reactions": [{"sort": "transfer of its hydrogen to the fragment's Br", "equation": "MoO₂Br* + H₂ → MoHO₂* + HBr", "reacting_bonds": {"where_the_path's_search_began": "at the grafted Mo, with the molecule's hydrogen going straight to the Br", "bonds_to_form": ["H107–Br105", "Mo102–H106"], "bonds_to_break": ["H106–H107"], "bonds_free_to_break_or_stay": ["Mo102–Br105"]}, "outcome": "One saddle was found on the path.", "reference": "Its energies count from the prepared surface, unlike the binding's. A barrier from the bound molecule, and the rates, take each state from its own form of the surface, and the plain difference of the two states' energies is 0.05 eV larger.", "values": [{"quantity": "barrier, from the bound molecule to the highest saddle", "eV": {"r²SCAN+rVV10": 1.53, "HSE06-D3(BJ)": 1.57, "optB88-vdW": 1.59, "rev-vdW-DF2": 1.54, "ωB97M-V": 1.72}, "agreement": "The slab's 5 methods with dispersion span 0.19 eV, or 12% of r²SCAN+rVV10's value."}, {"quantity": "energy of the highest saddle, from the reactants apart", "eV": {"r²SCAN+rVV10": 1.43, "HSE06-D3(BJ)": 1.44, "optB88-vdW": 1.46, "rev-vdW-DF2": 1.45, "ωB97M-V": 1.6}, "agreement": "The slab's 5 methods with dispersion agree on the sign, and span 0.17 eV, or 12% of r²SCAN+rVV10's value."}, {"quantity": "reaction energy with all the products on the surface, from the reactants apart", "eV": {"r²SCAN+rVV10": 1.19, "HSE06-D3(BJ)": 1.04, "optB88-vdW": 1.17, "rev-vdW-DF2": 1.17, "ωB97M-V": 1.0}, "agreement": "The slab's 5 methods with dispersion agree on the sign, and span 0.19 eV, or 16% of r²SCAN+rVV10's value."}, {"quantity": "reaction energy with the by-product in the gas, from the reactants apart", "eV": {"r²SCAN+rVV10": 1.55, "HSE06-D3(BJ)": 1.46, "optB88-vdW": 1.55, "rev-vdW-DF2": 1.46, "ωB97M-V": 1.29}, "agreement": "The slab's 5 methods with dispersion agree on the sign, and span 0.26 eV, or 17% of r²SCAN+rVV10's value."}, {"quantity": "desorption energy of the by-product, which includes the surface's relaxation afterwards, with no barrier searched for", "eV": {"r²SCAN+rVV10": 0.36, "HSE06-D3(BJ)": 0.43, "optB88-vdW": 0.38, "rev-vdW-DF2": 0.29, "ωB97M-V": 0.29}, "agreement": "The slab's 5 methods with dispersion agree on the sign, and span 0.14 eV, or 39% of r²SCAN+rVV10's value."}], "states": [{"state": "the path's start", "is": "a minimum", "energy_eV": -0.03, "lengths_Å": {"H107–Br105": 3.7, "Mo102–H106": 3.42, "H106–H107": 0.74, "Mo102–Br105": 2.41}, "bonded_neighbours_Å": {"Mo102": "O103 1.71, O104 1.71, O97 1.77, Br105 2.41", "Br105": "Mo102 2.41", "H106": "H107 0.74", "H107": "H106 0.74"}, "bader_charges_e": {"Mo102": 2.55, "Br105": -0.46, "H106": 0.01, "H107": -0.01, "sum over the atoms from the gas": 0.0}, "gap_eV": {"r²SCAN+rVV10": 3.64, "HSE06-D3(BJ)": 4.71}, "dipole_e_Å": -0.11}, {"state": "the saddle", "is": "a saddle", "energy_eV": 1.43, "lengths_Å": {"H107–Br105": 1.72, "Mo102–H106": 1.85, "H106–H107": 1.0, "Mo102–Br105": 3.07}, "angles_deg": {"H106–H107–Br105": 166, "Mo102–Br105–H107": 42, "H107–H106–Mo102": 92, "Br105–Mo102–H106": 61}, "imaginary_wavenumber_per_cm": 280, "bonded_neighbours_Å": {"Mo102": "O103 1.71, O104 1.71, O97 1.77, H106 1.85, H107 2.12, Br105 3.07", "Br105": "H107 1.72, Mo102 3.07, Ta60 3.25", "H106": "H107 1.00, Mo102 1.85", "H107": "H106 1.00, Br105 1.72, Mo102 2.12"}, "bader_charges_e": {"Mo102": 2.55, "Br105": -0.43, "H106": -0.29, "H107": 0.23}, "gap_eV": {"r²SCAN+rVV10": 3.36, "HSE06-D3(BJ)": 4.43}, "dipole_e_Å": 0.03, "other_bonds_since_the_reactants": "Ta60–Br105 formed"}, {"state": "the path's end", "is": "a minimum", "energy_eV": 1.19, "lengths_Å": {"H107–Br105": 1.45, "Mo102–H106": 1.74, "H106–H107": 1.61, "Mo102–Br105": 4.11}, "bonded_neighbours_Å": {"Mo102": "O103 1.71, O104 1.71, O97 1.77, H106 1.74", "Br105": "H107 1.45, Ta60 3.24", "H106": "Mo102 1.74", "H107": "Br105 1.45"}, "bader_charges_e": {"Mo102": 2.51, "Br105": -0.18, "H106": -0.36, "H107": 0.18}, "gap_eV": {"r²SCAN+rVV10": 3.43, "HSE06-D3(BJ)": 4.56}, "dipole_e_Å": -0.02, "other_bonds_since_the_reactants": "Ta60–Br105 formed"}, {"state": "the surface after the step", "is": "a minimum", "lengths_Å": {"Mo102–H106": 1.72}, "bonded_neighbours_Å": {"Mo102": "O103 1.71, O104 1.72, O97 1.78, H106 1.72", "H106": "Mo102 1.72"}, "bader_charges_e": {"Mo102": 2.5, "H106": -0.34}, "gap_eV": {"r²SCAN+rVV10": 3.62, "HSE06-D3(BJ)": 4.75}, "band_edges_from_the_vacuum_eV": {"r²SCAN+rVV10": {"highest_filled": -7.37, "lowest_empty": -3.74}, "HSE06-D3(BJ)": {"highest_filled": -8.14, "lowest_empty": -3.39}}, "dipole_e_Å": -0.12}, {"state": "the leaving gas", "is": "a molecule of HBr", "lengths_Å": {"H107–Br105": 1.42}, "bonded_neighbours_Å": {"Br105": "H107 1.42", "H107": "Br105 1.42"}, "bader_charges_e": {"Br105": -0.13, "H107": 0.13}, "homo_lumo_gap_eV": {"r²SCAN+rVV10": 6.8, "HSE06-D3(BJ)": 7.32}}], "vibrations_at_its_top": {"method": "r²SCAN+rVV10, harmonic, with imaginary wavenumbers written as negative", "moving_atoms": "H2BrMoO", "zero_point_energy_less_the_reactants_eV": 0.08, "wavenumbers_per_cm": [1716, 1473, 1061, 955, 954, 476, 451, 318, 311, 242, 225, 73, 64, 51, -258]}, "positions_Å": {"the saddle": "Ta60 3.45 0.38 14.15; O97 2.28 4.89 15.78; Mo102 1.99 4.49 17.47; O103 2.65 5.79 18.37; O104 0.34 4.39 17.89; Br105 1.84 1.52 16.73; H106 3.09 3.28 18.34; H107 2.73 2.52 17.80", "the surface after the step": "O97 2.23 4.98 15.81; Mo102 1.82 4.77 17.52; O103 2.38 6.08 18.45; O104 0.15 4.48 17.81; H106 2.64 3.38 18.12"}}, {"sort": "transfer of its hydrogen to the fragment's O", "equation": "MoO₂Br* + H₂ → MoHOBr(OH)*", "reacting_bonds": {"where_the_path's_search_began": "at the grafted Mo, with the molecule's hydrogen going straight to the O", "bonds_to_form": ["H107–O104", "Mo102–H106"], "bonds_to_break": ["H106–H107"]}, "outcome": "One saddle was found on the path.", "reference": "Its energies count from another form of the surface, 0.05 eV below the prepared one in r²SCAN+rVV10.", "values": [{"quantity": "barrier, from the bound molecule to the highest saddle", "eV": {"r²SCAN+rVV10": 1.6, "HSE06-D3(BJ)": 1.59, "optB88-vdW": 1.71, "rev-vdW-DF2": 1.62, "ωB97M-V": 1.74}, "agreement": "The slab's 5 methods with dispersion span 0.15 eV, or 9% of r²SCAN+rVV10's value."}, {"quantity": "energy of the highest saddle, from the reactants apart", "eV": {"r²SCAN+rVV10": 1.5, "HSE06-D3(BJ)": 1.46, "optB88-vdW": 1.57, "rev-vdW-DF2": 1.52, "ωB97M-V": 1.62}, "agreement": "The slab's 5 methods with dispersion agree on the sign, and span 0.16 eV, or 11% of r²SCAN+rVV10's value."}, {"quantity": "reaction energy with all the products on the surface, from the reactants apart", "eV": {"r²SCAN+rVV10": 0.5, "HSE06-D3(BJ)": 0.35, "optB88-vdW": 0.65, "rev-vdW-DF2": 0.6, "ωB97M-V": 0.39}, "agreement": "The slab's 5 methods with dispersion agree on the sign, and span 0.30 eV, or 60% of r²SCAN+rVV10's value."}], "states": [{"state": "the saddle", "is": "a saddle", "energy_eV": 1.5, "lengths_Å": {"H107–O104": 1.27, "Mo102–H106": 1.89, "H106–H107": 1.02}, "angles_deg": {"H106–H107–O104": 143, "H107–H106–Mo102": 75}, "imaginary_wavenumber_per_cm": 1421, "bonded_neighbours_Å": {"Mo102": "O103 1.69, O97 1.75, O104 1.87, H106 1.89, H107 1.90, Br105 2.52", "O104": "Mo102 1.87, Ta60 2.39", "H106": "Mo102 1.89", "H107": "Mo102 1.90"}, "bader_charges_e": {"Mo102": 2.52, "O104": -1.05, "H106": -0.31, "H107": 0.38, "sum over the atoms from the gas": 0.07}, "gap_eV": {"r²SCAN+rVV10": 2.98, "HSE06-D3(BJ)": 3.88}, "dipole_e_Å": -0.04}, {"state": "the path's end", "is": "a minimum", "energy_eV": 0.5, "lengths_Å": {"H107–O104": 0.97, "Mo102–H106": 1.69, "H106–H107": 2.34}, "bonded_neighbours_Å": {"Mo102": "H106 1.69, O103 1.70, O97 1.79, O104 1.89, Br105 2.51", "O104": "H107 0.97, Mo102 1.89", "H106": "Mo102 1.69", "H107": "O104 0.97"}, "bader_charges_e": {"Mo102": 2.46, "O104": -1.11, "H106": -0.28, "H107": 0.62, "sum over the atoms from the gas": 0.35}, "gap_eV": {"r²SCAN+rVV10": 2.81, "HSE06-D3(BJ)": 3.73}, "dipole_e_Å": -0.18, "other_bonds_since_the_reactants": "Ta60–O104 parted"}]}], "other_sorts_that_were_searched": [{"sort": "addition of its H–H to the fragment's oxygen", "equation": "MoO₂Br* + H₂ → (MoO₂Br·H₂)*, with its H–H bond parted", "outcome": "The potential ranked it behind those above, so DFT didn't follow it."}], "rates": {"about": "Rates are by transition-state theory, from each named method's energies on r²SCAN+rVV10's structures, with a value for each temperature. The spread is the range of the methods' logarithms. rev-vdW-DF2 and optB88-vdW are close kin, so their agreement shows little. Gases are ideal, with their translation, rigid rotation, symmetry number and spin. Calculated vibrations are r²SCAN+rVV10's harmonic ones, of the whole molecule and of the surface's light atoms that it engages. A small imaginary one counts as real, and any under 50 cm⁻¹ is raised to that. Estimated vibrations come from a rule of ours, which turns a gas's rigid motions into soft vibrations and is fitted to calculated ones, so their prefactors are only typical ones. On 919 calculated states, most of them outside that fit, it misses the free energy's thermal part by 12% on average (about 13-fold in a rate at 280 °C), and by far more with bulky ligands, so it's shifted to match a like calculated state where there is one. Where H₂ meets a precursor's fragment, the estimate for a top or an added product is instead the median of the like calculated ones, which misses those by 7% on average. Every site is taken to cover 0.2 nm², to match the calculated one, to ignore its neighbours and to trap each molecule that strikes it while it's empty. Desorption follows from that by detailed balance. “At once” marks a constant over kT/h, about 10¹³ s⁻¹, where this theory fails and no spread is given. A reaction's rate is how fast an unreacted site is converted for good, if that were its only reaction. A product can fall back until its by-product leaves, or until a further step uses it up, which is assumed to take a second. Only the time that a site spends unreacted is counted, so a rate can exceed that step's. The rate includes the wait for a molecule, so it can't exceed the collisions, and methods that all reach that limit may still differ on the barrier. Tunnelling, other conformers and a weakly bound molecule's free gliding are left out, so the spread isn't the whole error. These are single steps on an ideal face, and not rates of growth.", "celsius": [150, 250, 350, 450], "gas_pressure_Pa": 10, "log10_collisions_with_a_site_per_second": [5.3, 5.2, 5.2, 5.1], "the_whole_molecule": {"vibrations": "calculated", "entropy_of_adsorption_J_per_mol_K_at_250_C_and_1_bar": -66, "desorption": {"log10_prefactor_per_second_at_250_C": 12.4, "arrhenius_activation_energy_eV_at_250_C": {"r²SCAN+rVV10": 0.01, "rev-vdW-DF2": 0.01, "optB88-vdW": 0.05, "HSE06-D3(BJ)": 0.04, "ωB97M-V": 0.03}, "log10_rate_constant_per_second": {"r²SCAN+rVV10": [12.3, 12.3, 12.3, 12.3], "rev-vdW-DF2": [12.3, 12.4, 12.4, 12.3], "optB88-vdW": [11.9, 12.0, 12.0, 12.1], "HSE06-D3(BJ)": [11.9, 12.0, 12.1, 12.1], "ωB97M-V": [12.0, 12.1, 12.2, 12.2], "spread": [0.4, 0.4, 0.4, 0.2]}}, "log10_share_of_sites_taken_if_it_did_not_react": {"r²SCAN+rVV10": [-7.0, -7.1, -7.2, -7.2], "rev-vdW-DF2": [-7.1, -7.1, -7.2, -7.2], "optB88-vdW": [-6.6, -6.8, -6.9, -6.9], "HSE06-D3(BJ)": [-6.7, -6.8, -6.9, -7.0], "ωB97M-V": [-6.8, -6.9, -7.0, -7.0], "spread": [0.5, 0.3, 0.3, 0.3]}}, "reactions": [{"equation": "MoO₂Br* + H₂ → MoHO₂* + HBr", "vibrations": "calculated", "over_its_transition_state_from_the_bound_molecule": {"log10_prefactor_per_second_at_250_C": 9.9, "arrhenius_activation_energy_eV_at_250_C": {"r²SCAN+rVV10": 1.47, "rev-vdW-DF2": 1.48, "optB88-vdW": 1.53, "HSE06-D3(BJ)": 1.51, "ωB97M-V": 1.66}, "log10_rate_constant_per_second": {"r²SCAN+rVV10": [-7.6, -4.3, -2.0, -0.4], "rev-vdW-DF2": [-7.8, -4.4, -2.1, -0.5], "optB88-vdW": [-8.4, -4.9, -2.5, -0.8], "HSE06-D3(BJ)": [-8.1, -4.6, -2.3, -0.6], "ωB97M-V": [-9.9, -6.1, -3.5, -1.7], "spread": [2.3, 1.8, 1.5, 1.3]}}, "log10_reverse_rate_constant_per_second": {"r²SCAN+rVV10": [9.5, 10.0, 10.4, 10.6], "rev-vdW-DF2": [9.1, 9.7, 10.1, 10.4], "optB88-vdW": [9.0, 9.6, 10.0, 10.3], "HSE06-D3(BJ)": [7.6, 8.5, 9.1, 9.5], "ωB97M-V": [5.4, 6.7, 7.5, 8.2], "spread": [4.1, 3.3, 2.9, 2.4]}, "desorption_of_its_by_product": {"log10_prefactor_per_second_at_250_C": 14.8, "arrhenius_activation_energy_eV_at_250_C": {"r²SCAN+rVV10": 0.29, "rev-vdW-DF2": 0.22, "optB88-vdW": 0.31, "HSE06-D3(BJ)": 0.36, "ωB97M-V": 0.22}, "log10_rate_constant_per_second": {"r²SCAN+rVV10": [11.3, 12.0, 12.4, 12.7], "rev-vdW-DF2": [12.1, 12.6, 13.0, "at once"], "optB88-vdW": [11.1, 11.8, 12.3, 12.6], "HSE06-D3(BJ)": [10.5, 11.3, 11.9, 12.2], "ωB97M-V": [12.1, 12.7, 13.0, "at once"], "spread": [1.6, 1.4, 1.1, null]}}, "log10_chance_that_a_colliding_molecule_reacts_before_it_leaves": {"r²SCAN+rVV10": [-19.9, -16.6, -14.3, -12.7], "rev-vdW-DF2": [-20.1, -16.8, -14.5, -12.8], "optB88-vdW": [-20.3, -16.9, -14.6, -12.9], "HSE06-D3(BJ)": [-20.0, -16.7, -14.4, -12.7], "ωB97M-V": [-21.9, -18.2, -15.7, -13.9], "spread": [2.0, 1.6, 1.4, 1.2]}, "log10_rate_per_site_per_second_if_it_were_the_only_reaction": {"r²SCAN+rVV10": [-14.7, -11.4, -9.2, -7.6], "rev-vdW-DF2": [-14.9, -11.6, -9.3, -7.7], "optB88-vdW": [-15.0, -11.7, -9.4, -7.8], "HSE06-D3(BJ)": [-14.7, -11.5, -9.2, -7.6], "ωB97M-V": [-16.7, -13.0, -10.5, -8.7], "spread": [2.0, 1.6, 1.3, 1.1]}}, {"equation": "MoO₂Br* + H₂ → MoHOBr(OH)*", "note": "By r²SCAN+rVV10 at 150 °C its product mostly falls back, so its rate rests on the assumed further step, and would be higher if that is quicker.", "vibrations": "calculated and estimated", "over_its_transition_state_from_the_bound_molecule": {"log10_prefactor_per_second_at_250_C": 10.0, "log10_rate_constant_per_second": {"r²SCAN+rVV10": [-8.8, -5.2, -2.7, -1.0], "rev-vdW-DF2": [-9.0, -5.4, -2.9, -1.1], "optB88-vdW": [-10.1, -6.3, -3.7, -1.8], "HSE06-D3(BJ)": [-8.7, -5.1, -2.7, -1.0], "ωB97M-V": [-10.4, -6.5, -3.9, -2.0], "spread": [1.7, 1.4, 1.2, 1.0]}}, "log10_rate_per_site_per_second_if_it_were_the_only_reaction": {"r²SCAN+rVV10": [-18.3, -16.8, -15.8, -15.1], "rev-vdW-DF2": [-19.5, -17.8, -16.6, -15.8], "optB88-vdW": [-20.0, -18.2, -17.0, -16.1], "HSE06-D3(BJ)": [-16.5, -15.3, -14.6, -14.0], "ωB97M-V": [-17.4, -15.7, -14.9, -14.3], "spread": [3.5, 2.9, 2.4, 2.1]}}]}, "run_times": ["r²SCAN+rVV10 relaxation, with the learned potential PET-MAD choosing the steps, 8 runs (105 to 107 atoms): 39 to 217 s each on 16 vCPUs (AMD EPYC, Intel Xeon).", "r²SCAN+rVV10 single point, with a search for lower electronic states, 14 runs (105 to 107 atoms): 80 to 466 s each on 16 vCPUs (AMD EPYC, Intel Xeon).", "r²SCAN+rVV10 relaxation of a molecule in the DFT code, with the learned potential PET-MAD choosing the steps, 2 runs (2 atoms): 13 to 45 s each on 8 vCPUs (AMD EPYC, Intel Xeon).", "r²SCAN+rVV10 single point of a molecule in the DFT code, with a search for lower electronic states, 2 runs (2 atoms): 15 to 18 s each on 8 vCPUs (AMD EPYC, Intel Xeon).", "search for the step's paths with the learned potential PET-MAD and D3(BJ), 3 runs (107 atoms): 837 to 4,946 s each on 16 vCPUs (AMD EPYC, Intel Xeon).", "first guesses at the step's saddles with the learned potential PET-MAD and D3(BJ), 3 runs (107 atoms): 228 to 350 s each on 16 vCPUs (AMD EPYC, Intel Xeon).", "searches for saddles and their ends with a learned potential, and not DFT, 9 runs (107 atoms): 8 to 107 s each on one shared H100.", "turning groups about their bonds, with no energies, 3 runs: 2 s each on 4 vCPUs (AMD EPYC, Intel Xeon).", "checks of the proposed structures with the learned potential PET-MAD and D3(BJ), 3 runs (107 atoms): 138 to 235 s each on 8 vCPUs (Intel Xeon).", "r²SCAN+rVV10 search for saddles and their ends in the DFT code, with the learned potential PET-MAD choosing the steps, 2 runs (107 atoms): 629 to 1,911 s each on 32 vCPUs (AMD EPYC, Intel Xeon).", "anneals by molecular dynamics, and relaxations with a learned potential, and not DFT, 2 runs (105 to 107 atoms): 27 to 43 s each on one shared H100.", "rev-vdW-DF2 single point of a molecule in the DFT code, with a search for lower electronic states, 2 runs (2 atoms): 10 to 20 s each on 8 vCPUs (AMD EPYC, Intel Xeon).", "optB88-vdW single point of a molecule in the DFT code, with a search for lower electronic states, 2 runs (2 atoms): 10 to 20 s each on 8 vCPUs (AMD EPYC, Intel Xeon).", "HSE06-D3(BJ) single point of a molecule in the DFT code, with a search for lower electronic states, 2 runs (2 atoms): 9 to 20 s each on 8 vCPUs (AMD EPYC, Intel Xeon).", "ωB97M-V single point of a molecule in the DFT code, with a search for lower electronic states, 2 runs (2 atoms): 25 to 60 s each on 8 vCPUs (AMD EPYC, Intel Xeon).", "rev-vdW-DF2 single point, with a search for lower electronic states, 2 runs (105 atoms): 89 to 97 s each on 16 vCPUs (Intel Xeon).", "optB88-vdW single point, with a search for lower electronic states, 2 runs (105 atoms): 47 to 79 s each on 16 vCPUs (AMD EPYC, Intel Xeon).", "HSE06-D3(BJ) single point, with a search for lower electronic states, 2 runs (105 atoms): 551 to 1,402 s each on 16 vCPUs (Intel Xeon).", "ωB97M-V single point, with a search for lower electronic states, 2 runs (105 atoms): 1,314 to 3,237 s each on 16 vCPUs (AMD EPYC, Intel Xeon).", "rev-vdW-DF2 single points on 4 structures in the DFT code, with a search for lower electronic states (107 atoms): 373 s on 16 vCPUs (Intel Xeon).", "optB88-vdW single points on 4 structures in the DFT code, with a search for lower electronic states (107 atoms): 613 s on 16 vCPUs (Intel Xeon).", "HSE06-D3(BJ) single points on 4 structures in the DFT code, with a search for lower electronic states (107 atoms): 1,796 s on 16 vCPUs (AMD EPYC).", "ωB97M-V single points on 4 structures in the DFT code, with a search for lower electronic states (107 atoms): 7,358 s on 16 vCPUs (AMD EPYC).", "rev-vdW-DF2 single points on 3 structures in the DFT code, with a search for lower electronic states (107 atoms): 354 s on 16 vCPUs (Intel Xeon).", "optB88-vdW single points on 3 structures in the DFT code, with a search for lower electronic states (107 atoms): 178 s on 16 vCPUs (AMD EPYC).", "HSE06-D3(BJ) single points on 3 structures in the DFT code, with a search for lower electronic states (107 atoms): 1,351 s on 16 vCPUs (AMD EPYC).", "ωB97M-V single points on 3 structures in the DFT code, with a search for lower electronic states (107 atoms): 6,456 s on 16 vCPUs (Intel Xeon).", "r²SCAN+rVV10 force constants by finite differences in the DFT code, 6 runs (105 to 107 atoms): 164 to 736 s each on 16 vCPUs (AMD EPYC, Intel Xeon).", "r²SCAN+rVV10 force constants by finite differences in the DFT code, 2 runs (2 atoms): 25 to 105 s each on 8 vCPUs (AMD EPYC, Intel Xeon)."]}